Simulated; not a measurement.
{"formula": "Ca2ZnO3", "space_group": "Cmc2_1", "property": "large polarons", "method": {"name": "r²SCAN, by Fröhlich's model and Feynman's solution of it, from the band masses, the Born charges and the vibrations at Γ", "program": "dft", "known_error": "In our tests on six simple semiconductors and halides, the electrons' coupling lay within 20% of the value that follows from measurements in five (listed by Devreese, arXiv:cond-mat/0004497) and was half of it in CuCl (whose measured phonon we took from memory), and holes, edges of d or f bands and compounds of Pb, Bi or Po weren't tested."}, "notes": ["Masses are in electron masses, at the polar phonons' energy from each band edge, and α is the Fröhlich coupling. The model leaves out short-range forces, which can trap a carrier whatever its α.", "Here k is in the reciprocal vectors of the cell that is given.", "The remaining notes are on the crystal's structure and ground state.", "The gap in r²SCAN is typically 20 to 30% too narrow, by our tests."], "values": {"electron_frohlich_coupling": 1.73, "electron_polaron_binding_meV": 118, "electron_polaron_mass_m_e": 0.59, "hole_frohlich_coupling": 5.7, "hole_polaron_binding_meV": null, "hole_polaron_mass_m_e": null, "mean_longitudinal_polar_phonon_meV": 67}, "structure": {"cell": {"a": 11.246, "b": 6.483, "c": 4.83}, "sites": [["Ca", "8b", 0.1601, 0.1772, 0], ["Zn", "4a", 0, 0.3382, 0.4701], ["O", "4a", 0, 0.3683, 0.051], ["O", "8b", 0.1536, 0.1766, 0.5095]], "relaxed_in": "r²SCAN", "starting_structure": "a calculated one from the Alexandria database"}, "ground_state": {"method": "r²SCAN", "program": "dft", "energy_above_hull_meV_per_atom": 100, "magnetic_order": "none"}, "notes_on_the_results": {"notes": ["ε∞ is 3.41 and ε₀ is 9.53, and 1/ε∞ − 1/ε₀, as a mean over directions, is 0.185. The longitudinal polar modes that screen most lie between 51 and 75 meV.", "Electrons, at Γ: the conductivity mass is 0.43, and α uses ⟨√m⟩² = 0.42. Summed over the polar modes, α is 1.73, and with a mean phonon of 66 meV the length √(ħ/2mω) is 11.6 Å. The polaron is bound by 118 meV, and its mass is 0.59.", "Holes, at a point near k = (0.06, 0.43, 0.37): the conductivity mass is 2.5, and α uses ⟨√m⟩² = 5.3. Summed over the polar modes, α is 5.70, and with a mean phonon of 68 meV the length √(ħ/2mω) is 3.3 Å. The polaron is bound by 430 meV, and its mass is 75. With the band's anisotropy, the coupling adds to the polaron's mass, to first order, as α = 11.05 would in a round band. By direction and band, the masses run from about 0.79 to 120 or more, so one mass stands for them only roughly. The polaron's binding and mass count as no value, since so strongly coupled a carrier may well trap itself and hop, which a large polaron's model doesn't describe. Many carriers would lie further from the edge than the band was followed, so the conductivity mass and the polaron's mass are rough.", "Each band within 0.12 eV of an edge is calculated out to 0.4 Å⁻¹ from it, and interpolated smoothly between the calculated directions. The conductivity mass is from the carriers' mean squared speed in those bands, by Boltzmann's weights. Their kT is set to two fifths of the phonons' energy, so that a parabolic band's current would be carried at that energy.", "For the coupling and the range of masses, a band is taken as a parabola in each direction, which understates α and the polaron's mass where it flattens further out. Where it doesn't reach the phonons' energy, the parabola is fitted where it comes nearest to that, and is rough. In the coupling, a split-off band counts by its Boltzmann factor at 300 K, or is left out if it's over 0.04 eV away and flat in some direction. A polaron's mass is the conductivity mass times the factor that Feynman's whole solution gives for the ellipsoid that best fits its band."]}, "run_times": {"this_property": ["r²SCAN DFPT Γ-point phonons, permittivity and Born charges with their ground state (12 atoms, 48 k-points, further k-points of its own for the field's response): 32 s on 16 vCPUs (AMD EPYC).", "r²SCAN single point with band energies, 2 runs (12 atoms, 48 k-points): 10 s (bands at 1 k-point) and 23 s (bands at 56 k-points) on 4 vCPUs (AMD EPYC).", "r²SCAN single point with band energies (12 atoms, 48 k-points, bands at 393 k-points): 19 s on 16 vCPUs (AMD EPYC).", "Together these used 16 vCPU-minutes."]}}